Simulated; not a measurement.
{"formula": "ZnPtPuO6", "space_group": "P-31c", "property": "relaxed structure and formation energy", "method": {"name": "r²SCAN", "program": "dft", "known_error": "On compounds of Pa to Cm in our tests, with or without rVV10, it missed over 50 measured formation enthalpies by 0.07 to 0.08 eV per atom and 147 volumes by 2.2% on average."}, "notes": ["A learned potential took the relaxation's first steps, and DFT finished it. No distortion of lower symmetry was looked for, except any that an order of spins or orbitals brings, so the crystal may be unstable against one.", "The values with spin–orbit coupling rest on a further run, with no atom moved and the spins started along c. All the others leave it out. With Pa to Cm we haven't tested the coupling's effect on the formation energy against measurement, and it can differ much between functionals and between programs.", "The hull is built from a list of measured and predicted phases of these elements, in the same method. Most of those were relaxed by a learned potential and then loosely by DFT, which in a few left the potential's cell as it was.", "In our tests the cohesive energies of 22 transition metals missed by 0.4 eV per atom on average, and a compound carries its elements' errors in proportion.", "In our tests the cohesive energies of Th to Cm missed by up to 1 eV per atom.", "The density takes Pu's mass number as 244.", "The formation energy is relative to hcp Zn, fcc Pt, distorted δ-Pu (not its usual form, antiferromagnetic in r²SCAN, unlike the real metal) and O₂ molecules.", "Our list of phases has no other structure of this formula, so none was compared.", "A partly filled 5f shell has several states in r²SCAN, and a calculation can end in one that is up to 0.1 eV per atom above the lowest, with another gap and another ranking of the magnetic orders.", "The moments on plutonium are the spins alone, without the orbital moment, which opposes the spin and is usually as large or larger. The real moments on plutonium, and their order, may be quite different, or they may vanish.", "Plutonium has no stable isotope, so this crystal is radioactive.", "With spin–orbit coupling a gap in r²SCAN is usually too narrow, so it needn't be nearer the real one than the gap without.", "r²SCAN can choose the wrong magnetic order, or give one to a crystal that really has none."], "structure": {"cell": {"a": 5.208, "c": 9.086}, "sites": [["Zn", "2b", 0, 0, 0], ["Pt", "2c", "1/3", "2/3", 0.25], ["Pu", "2d", "2/3", "1/3", 0.25], ["O", "12i", 0.0107, 0.3442, 0.1284]], "relaxed_in": "r²SCAN", "before_relaxation": {"source": "a calculated one from the Alexandria database", "space_group": "P-31c", "cell": {"a": 5.239, "c": 9.32}, "sites": [["Zn", "2b", 0, 0, 0], ["Pt", "2c", "1/3", "2/3", 0.25], ["Pu", "2d", "2/3", "1/3", 0.25], ["O", "12i", 0.0073, 0.3428, 0.129]]}}, "values": {"formation_energy_eV_per_atom": -1.663, "energy_above_hull_meV_per_atom": 117, "cohesive_energy_eV_per_atom": 4.71, "band_gap_eV": 0.84, "gap_is_direct": false, "least_direct_gap_eV": 0.86, "density_g_per_cm3": 9.34, "volume_Å3_per_atom": 11.86, "magnetic_order": "antiferromagnetic", "kind_of_order_is_decided_in_this_method": true, "net_moment_μB_per_formula_unit": 0.0, "formation_energy_with_spin_orbit_eV_per_atom": -1.717, "band_gap_with_spin_orbit_eV": 0.62, "dimensions_of_bonding": 3, "is_polar": false, "nearest_neighbours_Å": {"Pt–O": 2.01, "Pu–O": 2.08, "Zn–O": 2.12}, "neighbours": {"Zn": "6 O at 2.12 Å [ZnO₆ octahedron]", "Pt": "6 O at 2.01 Å [PtO₆ octahedron]", "Pu": "6 O at 2.08 Å [PuO₆ octahedron, angles 84 to 94°]", "O": "1 Pt at 2.01 Å, 1 Pu at 2.08 Å and 1 Zn at 2.12 Å"}, "shortest_distances_of_other_pairs_Å": {"Pt–Pu": 3.01, "Zn–Pt": 3.77, "Zn–Pu": 3.77}, "lowest_mixture_of_other_formulas": [{"formula": "Zn2PtO4", "space_group": "P4_322", "share_of_atoms": 0.389, "formation_energy_eV_per_atom": -1.233, "structure_is_by_analogy": true}, {"formula": "PuO2", "space_group": "Fm-3m", "share_of_atoms": 0.333, "formation_energy_eV_per_atom": -3.581, "structure_is_from": "the Materials Project"}, {"formula": "PtO2", "space_group": "Pnnm", "share_of_atoms": 0.167, "formation_energy_eV_per_atom": -0.625, "structure_is_from": "the Materials Project"}, {"formula": "O2", "space_group": "C2/m", "share_of_atoms": 0.111, "formation_energy_eV_per_atom": -0.028, "structure_is_from": "the Materials Project"}], "energy_above_that_mixture_meV_per_atom": 117}, "notes_on_the_results": {"notes": ["Through its 6 O, Zn shares corners with 6 Pt and 6 Pu. Through its 6 O, Pt shares edges with 3 Pu, and corners with 6 Zn. Through its 6 O, Pu shares edges with 3 Pt, and corners with 6 Zn.", "The band gap is indirect, from A to L. The least direct gap lies at A. r²SCAN puts the filled 5f levels of plutonium too high and the empty ones too low, so the real gap may be much wider than r²SCAN's, as it was by 1.5 to 2 eV in our tests of three dioxides.", "Spin–orbit coupling changes the gap by at most a third, and on average narrows the direct gaps by under a third of the least one, so the bands are taken not to be inverted by it.", "A run with spin–orbit coupling can settle in several states, so it was started both afresh and from the saved density of a run without the coupling. The start from the density gives the values with the coupling, since it ended 92 meV per Pu atom below the fresh start, which had a gap of 0.17 eV. A further start, from very small moments on Pu, ended no lower. These starts can't rule out a still lower state. Each run that read the density was on the DFT code, and its time includes a repeat of the run that saved it."]}, "run_times": {"relaxation_and_ground_state": ["The learned potential PET-OMat, first guess at the structure, which DFT may not use (18 atoms): 7 s on 4 vCPUs (AMD EPYC).", "r²SCAN single point, 3 runs (18 atoms): from 36 s (196 k-points, light settings) to 84 s (144 k-points, spin-polarised, light settings) on 4 vCPUs (Intel Xeon), summing to 2.9 min.", "r²SCAN single point, 18 runs (spin-polarised): from 12 s (18 atoms, 144 k-points, light settings) to 4.2 min (36 atoms, 96 k-points, light settings) on 16 vCPUs, summing to 21 min.", "r²SCAN relaxation, 5 runs (spin-polarised): from 63 s (18 atoms, 144 k-points, 3 steps) to 4.5 min (18 atoms, 96 k-points, 13 steps) on 16 vCPUs (Intel Xeon), summing to 13 min.", "r²SCAN single point with band energies, 3 runs (18 atoms, 196 k-points, spin-polarised): from 41 s (bands at 12 k-points) to 65 s (bands at 33 k-points) on 16 vCPUs (Intel Xeon), summing to 2.9 min.", "r²SCAN single point with band energies (18 atoms, 75 k-points, bands at 14 k-points, spin-polarised): 2.5 min on 4 vCPUs (Intel Xeon).", "r²SCAN+SOC single point with band energies, 5 runs (18 atoms, 75 k-points): from 3.3 min to 10 min (both of those: with a search for the band edges over many further k-points) on 16 vCPUs, summing to 30 min.", "Together these used 18 vCPU-hours."]}}